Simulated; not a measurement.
{"formula": "La2Nb3O8S2", "space_group": "Pnnm", "property": "spin–orbit splittings at the band edges", "method": {"name": "r²SCAN with spin–orbit coupling", "program": "dft", "known_error": "In our tests on 11 semiconductors with no atom heavier than tellurium, r²SCAN's split-off energies were typically 5% under the measured ones (in Carrier and Wei, arXiv:cond-mat/0403409), while its gaps are usually too narrow, and its spin splittings have had only one test against measurement (Sakano et al., arXiv:1205.3005)."}, "notes": ["The bands, and so the gap, were made self-consistent with spin–orbit coupling, with no atom moved.", "The crystal has an inversion, which with time reversal keeps every level twofold, so no band's spins are split.", "Coordinates of k are in the reciprocal axes of the conventional cell."], "structure": {"cell": {"a": 9.879, "b": 11.881, "c": 7.648}, "sites": [["La", "4g", 0.2046, 0.3385, 0], ["La", "4g", 0.2707, 0.8484, 0], ["Nb", "4e", 0, 0, 0.288], ["Nb", "8h", 0.1364, 0.5841, 0.2502], ["O", "4g", 0.1334, 0.5531, 0], ["O", "4g", 0.3496, 0.0498, 0], ["O", "8h", 0.0543, 0.3959, 0.2562], ["O", "8h", 0.1972, 0.9749, 0.2653], ["O", "8h", 0.2133, 0.7236, 0.2498], ["S", "4g", 0.0201, 0.1345, 0], ["S", "4g", 0.4816, 0.6544, 0]], "relaxed_in": "r²SCAN", "starting_structure": "a calculated one from the Materials Project"}, "values": {"r²SCAN_gap_without_the_coupling_eV": 0.8, "r²SCAN_gap_with_the_coupling_eV": 0.8, "valence_top_at": "near k = (0, 0.33, 0)", "conduction_bottom_at": "Γ", "valence_spin_splitting_meV": 0, "valence_spin_splitting_coefficient_α_eV_Å": 0, "conduction_spin_splitting_meV": 0, "conduction_spin_splitting_coefficient_α_eV_Å": 0}, "ground_state": {"method": "r²SCAN", "program": "dft", "energy_above_hull_meV_per_atom": 0, "magnetic_order": "none"}, "notes_on_the_results": {"notes": ["Without the coupling, neither edge is a threefold level that lies clear of the other bands, so no split-off energy is given.", "The remaining notes are on the crystal's structure and ground state.", "At its size, the gap in r²SCAN is typically 20 to 40% too narrow, by our tests, and can be under half the real one."]}, "run_times": {"this_property": ["r²SCAN+SOC single point with band energies (60 atoms, 24 k-points, with a search for the band edges over many further k-points): 2.1 min on 16 vCPUs (AMD EPYC)."]}}